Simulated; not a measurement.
{"formula": "Na5LiBr6", "space_group": "C2/m", "property": "effective masses", "method": {"name": "r²SCAN+rVV10 without spin–orbit coupling or phonons, as the bare bands' conductivity masses, averaged over each edge's carriers at 300 K", "program": "The DFT code and BoltzTraP2 26.3.1", "known_error": "In our tests against HSE06 with spin–orbit coupling, r²SCAN's mean masses were 8% off for the electrons of 12 semiconductors and 13% off for the holes of nine, which were mostly too light."}, "notes": ["A carrier's mass is the harmonic mean over directions.", "The distance to the next band is the least at one k-point, among the states within 0.1 eV of the edge.", "The remaining notes are on the crystal's structure and ground state.", "The gap of a halide in r²SCAN+rVV10 is typically 25 to 35% too narrow, by our tests."], "values": {"electron_mass_mₑ": 0.34, "electron_density_of_states_mass_mₑ": 0.33, "effective_density_of_conduction_states_at_300_K_per_cm3": 4.8e+18, "conduction_bottom_at": "Γ", "distance_to_the_next_conduction_band_eV": 1.54, "hole_mass_mₑ": 2.3, "hole_masses_by_direction_mₑ": {"at 14° from [101]": 2.1, "at 14° from [10−1]": 2.3, "along b": 2.5}, "hole_density_of_states_mass_mₑ": 5.4, "effective_density_of_valence_states_at_300_K_per_cm3": 3.1e+20, "valence_top_at": "Γ", "distance_to_the_next_valence_band_eV": 0.0}, "structure": {"cell": {"a": 7.138, "b": 12.368, "c": 7.134, "beta": 109.47}, "sites": [["Na", "2a", 0, 0, 0], ["Na", "4g", 0, 0.3315, 0], ["Na", "4h", 0, 0.1664, 0.5], ["Li", "2d", 0, 0.5, 0.5], ["Br", "4i", 0.2593, 0, 0.7415], ["Br", "8j", 0.2429, 0.3385, 0.7444]], "relaxed_in": "r²SCAN+rVV10", "starting_structure": "a calculated one from the Alexandria database"}, "ground_state": {"method": "r²SCAN+rVV10", "program": "dft", "energy_above_hull_meV_per_atom": 7, "magnetic_order": "none"}, "run_times": {"this_property": ["r²SCAN+rVV10 single point with band energies, 6 runs (12 atoms, 36 k-points): from 10 s (bands at 63 k-points) to 19 s (bands at 320 k-points) on 16 vCPUs (Intel Xeon), summing to 82 s.", "BoltzTraP2, band interpolation and Boltzmann transport (12 atoms, 8 bands, 683 irreducible k-points): 24 s on 4 vCPUs (AMD EPYC).", "Together these used 23 vCPU-minutes."]}}